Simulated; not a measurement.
{"material": "amorphous SiO₂/largely crystalline HfO₂ with an oxide layer of Pr", "family": "dipole layers between amorphous silica and largely crystalline hafnia", "design": {"dopant": "Pr", "codopant": null, "share": 50}, "added_cations_1e14_per_cm2": {"Pr": 7.26}, "method": "Learned potentials made this structure. NEP89 quenched the two films, and PET-MAD relaxed them, and then, with every mass set to 25 u, melted the middle of the stack at 5000 K, held it at 3200 K for 4.5 ps, cooled it to 1400 K in 9 ps and then to 100 K, and relaxed it. r²SCAN in our DFT code at 500 eV (PAW, Γ point, dipole correction) then relaxed it for up to 12 steps, towards 0.12 eV/Å. Atoms tagged 0 stayed where the potentials put them, and those tagged 2 moved as one body. The undoped stacks' and crystalline oxides' values were calculated beforehand in our DFT code, with the same PAW files. A threshold shift is the vacuum step of a blank, which is the same stack with a layer of HfO₂, less this stack's. The learned potential is poor for open 4f shells, so it melted La in place of Pr, and only the DFT relaxation tells the two apart. There Pr is trivalent, with its 4f electrons held in the core, so their levels are left out of the gap.", "check_against_measurements": "This method missed its check: for six elements, differences between mean shifts were 0.32 V off, where 0.25 was allowed and predicting no change gives 0.44. That supports a large change's direction, and not its size. The other quantities are unchecked. No measured shift was compared for Pr.", "limits": "There is no silicon channel, gate metal or fixed charge, and the layer was put at the interface by hand. The potentials have no explicit long-range electrostatics. PET-MAD's energies favour large dipoles more than r²SCAN's do, so it probably exaggerates differences between layers. The slab's free faces can set its gap. The melt's height is fixed by an assumed volume for each oxide, which the added thickness mostly repeats.", "note": "This is one small glass. Its step scatters from glass to glass by 0.6 to 1.2 V, depending on the layer, so only the mean of many is a prediction. A state's shares are as our DFT code divides it among the atoms, and another division would give other shares.", "caution": "Some of these results are doubtful; see the notes after them.", "zero_of_the_shifts": "The blank only adds HfO₂ to HfO₂, which should shift nothing, yet its vacuum step lies 0.26 ± 0.05 V from that of the stack with no layer, for an unknown cause. So the zero of these shifts is unsure by about that much, and those from the blank were mostly more negative than the measured ones.", "threshold_shift_of_all_cells_V": {"mean": -0.682, "standard_error": 0.071, "cells": 128, "mean_from_the_stack_with_no_layer": -0.417}, "r2SCAN": {"vacuum_step_hafnia_less_silica_eV": -0.609, "slab_gap_eV": 4.361, "highest_filled_state_shares": {"O": 0.95, "Si": 0.0, "Hf": 0.02, "Pr": 0.03}, "lowest_empty_state_shares": {"O": 0.51, "Si": 0.02, "Hf": 0.26, "Pr": 0.21}, "threshold_shift_V": -0.999, "largest_force_left_eV_per_angstrom": 0.227, "dopants": {"Pr": {"effective_coordination_number": 5.7, "oxygen_bond_angstrom": 2.419, "share_of_its_oxygens_on_Si": 0.42, "share_of_its_oxygens_on_Hf": 0.67}}, "Si_O_Si_bridges": 42, "oxygens_on_one_Si": 12, "O_O_bonds": 0}, "structure_from_the_learned_potentials": {"cell_angstrom": [10.5, 10.5, 29.0], "elements": "O O O Si O Si O Si O O O Si Si O Si O Si O O Si O O O Si Si O O O Si Si O Si O Si O Si O Si O Si O O Si O Si O O O O Si O O O O O O O O O O Si O Si O Si O O O O O Si O Hf Hf O Hf O O O O O O Hf O Hf Hf O Hf O Hf O O O O O Hf Hf Hf O O Hf O Hf O O O O Hf Hf O O O Hf O O O Hf O O Hf O O O Hf O O O O O O Hf O Hf O O O Hf O O Hf O O Hf O O Pr Pr O Pr Pr O O O O Pr O Pr O O O Pr O Pr O", "tags": "11101001101000111110100100000011100101010110010010110101001111001000111022211212212212111122111211121212112121212212112221222121211121221212122111111111111111111111", "positions_angstrom": [[2.322, 5.87, 9.626], [9.652, 8.828, 13.643], [4.642, 0.292, 9.618], [3.048, 6.274, 8.248], [5.867, 6.011, 9.696], [3.704, 4.766, 5.783], [3.866, 1.414, 7.293], [5.278, 9.732, 10.69], [0.406, 0.687, 14.023], [5.513, 8.206, 5.168], [6.969, 4.978, 11.829], [8.765, 9.824, 6.101], [5.03, 0.634, 8.11], [2.208, 0.648, 5.344], [2.385, 8.942, 11.24], [3.96, 9.2, 11.504], [5.656, 7.331, 8.804], [7.349, 1.107, 15.123], [8.411, 1.559, 9.669], [8.962, 6.721, 6.292], [4.134, 5.335, 15.392], [8.94, 5.704, 7.572], [10.147, 10.12, 5.256], [2.251, 5.808, 11.234], [7.987, 1.631, 8.087], [7.657, 6.452, 5.321], [0.04, 3.918, 8.729], [5.44, 9.821, 7.218], [5.764, 9.775, 5.611], [8.961, 4.293, 8.368], [1.29, 9.725, 12.117], [7.47, 4.808, 13.344], [1.366, 1.492, 8.674], [3.611, 1.467, 5.693], [2.461, 5.691, 5.18], [3.59, 3.894, 15.72], [8.666, 0.412, 7.29], [9.602, 0.947, 10.551], [1.766, 6.825, 7.426], [1.135, 10.375, 8.848], [6.324, 6.992, 7.365], [7.896, 4.342, 9.582], [3.816, 3.534, 11.088], [6.371, 1.542, 8.16], [6.106, 6.777, 5.76], [9.308, 0.335, 12.007], [8.414, 3.063, 7.438], [5.112, 5.533, 5.357], [2.14, 9.425, 9.702], [1.471, 6.856, 5.818], [6.046, 8.572, 9.784], [6.562, 3.645, 14.056], [4.819, 0.511, 5.016], [1.14, 5.078, 12.137], [8.879, 8.308, 6.697], [3.66, 5.076, 11.665], [3.632, 4.993, 7.403], [3.628, 3.132, 5.37], [2.207, 7.38, 11.704], [10.242, 10.262, 9.661], [10.444, 10.047, 12.992], [2.121, 3.727, 15.052], [1.202, 9.896, 5.763], [1.726, 8.403, 5.283], [6.494, 4.681, 10.335], [1.096, 9.805, 7.367], [4.09, 7.516, 8.446], [7.354, 10.024, 5.284], [5.298, 3.55, 10.34], [2.487, 3.319, 10.09], [1.039, 2.838, 9.535], [10.402, 6.494, 5.55], [4.129, 9.394, 23.55], [9.386, 9.39, 23.562], [5.276, 0.642, 23.984], [5.533, 7.536, 18.586], [1.626, 7.64, 20.337], [0.35, 2.39, 22.165], [10.159, 8.346, 16.915], [5.602, 5.893, 22.165], [5.272, 4.144, 23.979], [7.564, 8.98, 15.795], [4.125, 5.891, 23.549], [8.132, 2.39, 21.979], [7.131, 0.073, 16.946], [1.467, 0.642, 22.447], [7.448, 4.127, 19.887], [0.527, 7.59, 18.512], [5.146, 9.654, 14.212], [2.93, 5.99, 19.816], [0.353, 9.391, 22.167], [8.127, 5.893, 21.978], [5.104, 0.194, 16.909], [10.119, 2.677, 19.336], [3.504, 0.987, 19.224], [1.462, 7.64, 22.443], [2.808, 9.621, 19.814], [1.581, 2.222, 19.697], [0.219, 5.693, 15.519], [2.836, 0.646, 23.923], [3.981, 9.23, 15.711], [0.029, 7.636, 23.977], [3.59, 1.522, 17.246], [5.272, 7.642, 23.98], [6.931, 7.597, 20.36], [4.038, 8.027, 19.79], [8.09, 0.642, 23.94], [8.21, 2.92, 15.278], [4.126, 2.391, 23.552], [1.261, 0.421, 20.419], [2.875, 5.888, 21.96], [4.742, 5.619, 19.108], [1.463, 4.14, 22.445], [2.881, 9.402, 21.962], [9.424, 7.925, 19.781], [5.607, 9.394, 22.17], [8.206, 2.214, 19.54], [9.785, 5.807, 18.44], [2.832, 4.143, 23.918], [9.384, 2.387, 23.562], [0.347, 5.888, 22.162], [1.793, 9.254, 18.177], [8.087, 7.642, 23.935], [6.717, 4.142, 22.461], [0.029, 4.138, 23.98], [8.779, 0.192, 18.358], [2.879, 2.389, 21.961], [7.157, 6.34, 18.098], [2.833, 7.644, 23.912], [8.91, 3.957, 13.562], [8.049, 9.416, 19.834], [1.911, 6.157, 18.118], [9.381, 5.888, 23.561], [2.734, 0.39, 15.9], [8.086, 4.141, 23.935], [8.136, 9.399, 21.979], [8.298, 6.075, 19.761], [0.033, 0.639, 23.982], [1.555, 1.875, 17.742], [6.721, 0.643, 22.464], [6.629, 9.239, 18.455], [5.606, 2.392, 22.171], [6.716, 7.643, 22.462], [1.907, 4.188, 20.217], [3.735, 2.456, 12.259], [2.066, 6.349, 14.406], [5.997, 4.285, 17.652], [0.162, 2.219, 10.822], [8.699, 6.752, 16.072], [0.632, 3.01, 13.421], [7.164, 2.177, 17.776], [7.172, 0.695, 20.399], [2.333, 8.399, 15.04], [3.459, 3.637, 17.384], [5.375, 1.467, 13.566], [8.004, 4.44, 16.463], [7.264, 8.778, 13.542], [7.528, 6.303, 13.964], [4.545, 2.568, 15.551], [6.28, 10.323, 11.781], [0.566, 4.166, 17.196], [4.738, 7.796, 16.838], [0.483, 10.463, 16.362], [10.086, 2.533, 15.694]]}, "structure_after_r2SCAN": {"cell_angstrom": [10.5, 10.5, 29.0], "elements": "O O O Si O Si O Si O O O Si Si O Si O Si O O Si O O O Si Si O O O Si Si O Si O Si O Si O Si O Si O O Si O Si O O O O Si O O O O O O O O O O Si O Si O Si O O O O O Si O Hf Hf O Hf O O O O O O Hf O Hf Hf O Hf O Hf O O O O O Hf Hf Hf O O Hf O Hf O O O O Hf Hf O O O Hf O O O Hf O O Hf O O O Hf O O O O O O Hf O Hf O O O Hf O O Hf O O Hf O O Pr Pr O Pr Pr O O O O Pr O Pr O O O Pr O Pr O", "tags": "11101001101000111110100100000011100101010110010010110101001111001000111022211212212212111122111211121212112121212212112221222121211121221212122111111111111111111111", "positions_angstrom": [[2.272, 5.905, 9.597], [9.752, 8.953, 13.697], [4.6, 0.332, 9.603], [3.048, 6.274, 8.248], [5.943, 6.09, 9.751], [3.704, 4.766, 5.783], [3.866, 1.414, 7.293], [5.307, 9.812, 10.66], [0.482, 0.874, 14.018], [5.513, 8.206, 5.168], [6.936, 4.882, 11.908], [8.765, 9.824, 6.101], [5.03, 0.634, 8.11], [2.208, 0.648, 5.344], [2.446, 9.033, 11.251], [4.033, 9.248, 11.509], [5.664, 7.364, 8.808], [7.573, 1.476, 14.951], [8.446, 1.578, 9.664], [8.962, 6.721, 6.292], [4.238, 5.663, 14.94], [8.94, 5.704, 7.572], [10.147, 10.12, 5.256], [2.29, 5.878, 11.197], [7.987, 1.631, 8.087], [7.657, 6.452, 5.321], [0.04, 3.918, 8.729], [5.44, 9.821, 7.218], [5.764, 9.775, 5.611], [8.961, 4.293, 8.368], [1.342, 9.831, 12.105], [7.57, 5.102, 13.392], [1.363, 1.506, 8.653], [3.611, 1.467, 5.693], [2.461, 5.691, 5.18], [3.723, 4.244, 15.412], [8.666, 0.412, 7.29], [9.637, 0.974, 10.564], [1.766, 6.825, 7.426], [1.152, 10.39, 8.849], [6.324, 6.992, 7.365], [7.923, 4.38, 9.604], [3.826, 3.591, 10.996], [6.371, 1.542, 8.16], [6.106, 6.777, 5.76], [9.341, 0.368, 12.031], [8.414, 3.063, 7.438], [5.112, 5.533, 5.357], [2.186, 9.475, 9.699], [1.471, 6.856, 5.818], [6.053, 8.644, 9.74], [6.674, 4.142, 14.401], [4.819, 0.511, 5.016], [1.211, 5.175, 12.141], [8.879, 8.308, 6.697], [3.71, 5.145, 11.547], [3.632, 4.993, 7.403], [3.628, 3.132, 5.37], [2.26, 7.454, 11.661], [10.265, 10.28, 9.675], [10.548, 10.173, 13.047], [2.112, 4.196, 15.08], [1.202, 9.896, 5.763], [1.726, 8.403, 5.283], [6.525, 4.723, 10.362], [1.096, 9.805, 7.367], [4.09, 7.516, 8.446], [7.354, 10.024, 5.284], [5.327, 3.593, 10.273], [2.511, 3.37, 9.994], [1.054, 2.851, 9.517], [10.402, 6.494, 5.55], [4.265, 9.949, 23.431], [9.522, 9.944, 23.443], [5.412, 1.196, 23.865], [5.635, 8.082, 18.434], [1.747, 8.163, 20.227], [0.486, 2.944, 22.046], [10.232, 8.892, 16.847], [5.737, 6.448, 22.046], [5.408, 4.699, 23.86], [7.57, 9.338, 15.671], [4.261, 6.445, 23.43], [8.268, 2.944, 21.86], [7.238, 0.46, 16.735], [1.603, 1.196, 22.328], [7.555, 4.655, 19.673], [0.631, 8.096, 18.412], [5.343, 10.212, 14.084], [3.076, 6.54, 19.69], [0.489, 9.946, 22.048], [8.263, 6.448, 21.859], [5.262, 0.711, 16.717], [10.246, 3.178, 19.19], [3.636, 1.461, 19.069], [1.598, 8.195, 22.324], [2.91, 10.147, 19.706], [1.753, 2.783, 19.579], [0.36, 6.274, 15.44], [2.972, 1.201, 23.804], [4.066, 9.675, 15.476], [0.165, 8.19, 23.858], [3.745, 1.954, 17.066], [5.408, 8.196, 23.862], [7.04, 8.154, 20.241], [4.15, 8.563, 19.651], [8.226, 1.196, 23.822], [8.313, 3.303, 15.446], [4.262, 2.945, 23.433], [1.402, 0.99, 20.303], [3.011, 6.442, 21.841], [4.889, 6.158, 18.962], [1.599, 4.694, 22.326], [3.017, 9.957, 21.843], [9.526, 8.488, 19.67], [5.743, 9.949, 22.051], [8.337, 2.75, 19.314], [9.929, 6.338, 18.423], [2.968, 4.697, 23.799], [9.52, 2.942, 23.443], [0.483, 6.443, 22.043], [1.809, 9.799, 18.139], [8.223, 8.197, 23.816], [6.853, 4.697, 22.342], [0.165, 4.693, 23.86], [8.89, 0.712, 18.174], [3.015, 2.944, 21.842], [7.311, 6.945, 17.939], [2.969, 8.198, 23.794], [8.987, 4.23, 13.58], [8.15, 9.96, 19.706], [2.042, 6.658, 18.015], [9.517, 6.442, 23.442], [2.753, 0.655, 15.968], [8.222, 4.695, 23.816], [8.272, 9.954, 21.86], [8.404, 6.639, 19.64], [0.169, 1.193, 23.863], [1.774, 2.577, 17.619], [6.857, 1.197, 22.345], [6.708, 9.792, 18.357], [5.742, 2.946, 22.052], [6.852, 8.197, 22.343], [2.05, 4.735, 20.104], [3.741, 2.536, 12.17], [2.168, 6.641, 14.199], [6.221, 4.888, 17.505], [0.206, 2.242, 10.829], [8.875, 7.286, 15.898], [0.686, 3.217, 13.476], [7.375, 2.728, 17.449], [7.325, 1.271, 20.251], [2.692, 8.745, 14.526], [4.022, 4.039, 17.067], [5.641, 1.875, 13.367], [8.453, 4.97, 16.503], [7.385, 9.129, 13.394], [7.661, 6.68, 13.764], [4.283, 2.755, 15.016], [6.371, 10.49, 11.629], [0.562, 4.714, 17.087], [4.767, 8.31, 16.724], [0.493, 11.07, 16.467], [10.21, 2.85, 15.678]]}, "notes_on_the_results": {"known_limit": "Where our DFT code holds a lanthanide's 4f shell in the core, it uses pslibrary's PAW files with an added f projector. That projector was set by agreement with VASP, so a repeat in VASP isn't wholly independent. "}, "run_times": ["melt and quench of 2 cells with the learned potential PET-MAD, 64 runs (164 atoms): 1,977 to 4,476 s each on 4 vCPUs (AMD EPYC, Intel Xeon).", "r²SCAN relaxation in our DFT code, 128 runs (164 atoms): 141 to 1,120 s each on 16 vCPUs (AMD EPYC, Intel Xeon).", "HSE06 single point in our DFT code, 4 runs (164 atoms): 504 to 854 s each on 16 vCPUs (AMD EPYC, Intel Xeon)."]}